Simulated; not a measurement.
{"formula": "Sc3MgIr4", "space_group": "R-3m", "property": "relaxed structure and formation energy", "method": {"name": "r²SCAN", "program": "our DFT code", "known_error": "On alloys and other crystals with few anions or none in our tests, it missed measured formation enthalpies by 0.05 eV per atom and volumes by 1.5% on average. Its competing phases and elements may have used any of our builds. Put on one zero, their energies agreed within 0.13 meV per atom in nine of ten, but about one magnetic run in fifty ended in another state."}, "notes": ["A learned potential took the relaxation's first steps, and DFT finished it. No distortion of lower symmetry was looked for, except any that an order of spins or orbitals brings, so the crystal may be unstable against one.", "The values with spin–orbit coupling rest on a further run, with no atom moved. All the others leave it out. In our tests on six compounds, our DFT code and VASP differed by 0.01 eV per atom on average in the coupling's effect on the formation energy.", "The hull is built from a list of measured and predicted phases of these elements, in the same method. Most of those were relaxed by a learned potential and then loosely by DFT, which in a few left the potential's cell as it was.", "In our tests the cohesive energies of 22 transition metals missed by 0.4 eV per atom on average, and a compound carries its elements' errors in proportion.", "The states at the Fermi level are averaged over about 0.1 eV.", "A label such as Sc1 counts that element's sites, in the structure's order.", "The formation energy is relative to hcp Sc (ferromagnetic in r²SCAN, unlike the real metal; the moments lower that metal by about 40 meV per Sc atom), hcp Mg and fcc Ir.", "Our list of phases has no other structure of this formula, so none was compared."], "values": {"formation_energy_eV_per_atom": -0.961, "energy_above_hull_meV_per_atom": 0, "cohesive_energy_eV_per_atom": 6.25, "band_gap_eV": 0.0, "states_at_fermi_level_per_eV_per_atom": 0.36, "unenhanced_sommerfeld_coefficient_mJ_per_K2_per_mol_of_atoms": 0.85, "density_g_per_cm3": 11.97, "volume_Å3_per_atom": 16.09, "magnetic_order": "none", "formation_energy_with_spin_orbit_eV_per_atom": -0.939, "band_gap_with_spin_orbit_eV": 0.0, "states_at_fermi_level_with_spin_orbit_per_eV_per_atom": 0.32, "dimensions_of_bonding": 3, "is_polar": false, "nearest_neighbours_Å": {"Sc–Ir": 2.7, "Mg–Ir": 2.76}, "neighbours": {"Sc1": "8 Ir (2 at 2.73 and 6 at 2.75 Å) and 6 Sc at 3.22 Å", "Sc2": "8 Ir at 2.70 to 2.81 Å, 3 Mg at 3.14 Å and 3 Sc at 3.22 Å", "Mg": "8 Ir at 2.76 Å and 6 Sc at 3.14 Å", "Ir1": "5 Sc (1 at 2.70 and 4 at 2.73 Å), 3 Mg at 2.76 Å and 6 Ir (3 at 3.18 and 3 at 3.20 Å)", "Ir2": "7 Sc (3 at 2.75, 3 at 2.78 and 1 at 2.81 Å), 1 Mg at 2.76 Å and 6 Ir (3 at 3.17 and 3 at 3.18 Å)"}, "lowest_mixture_of_other_formulas": [{"formula": "Sc2MgIr3", "space_group": "Cmmm", "share_of_atoms": 0.5, "formation_energy_eV_per_atom": -0.898, "structure_is_from": "Alexandria"}, {"formula": "Sc5MgIr6", "space_group": "Immm", "share_of_atoms": 0.5, "formation_energy_eV_per_atom": -1.022, "structure_is_from": "Alexandria"}], "energy_above_that_mixture_meV_per_atom": -1}, "structure": {"cell": {"a": 4.502, "c": 22.006}, "sites": [["Sc", "3a", 0, 0, 0], ["Sc", "6c", 0, 0, 0.2471], ["Mg", "3b", 0, 0, 0.5], ["Ir", "6c", 0, 0, 0.1243], ["Ir", "6c", 0, 0, 0.3746]], "relaxed_in": "r²SCAN", "before_relaxation": {"source": "a calculated one from the Alexandria database", "space_group": "R-3m", "cell": {"a": 4.532, "c": 22.143}, "sites": [["Sc", "3a", 0, 0, 0], ["Sc", "6c", 0, 0, 0.2471], ["Mg", "3b", 0, 0, 0.5], ["Ir", "6c", 0, 0, 0.1241], ["Ir", "6c", 0, 0, 0.3745]]}}, "notes_on_the_results": {"notes": ["The relaxed crystal is itself among the listed phases, one from Alexandria.", "No lower state came from starting with parallel spins."]}, "run_times": {"relaxation_and_ground_state": ["The learned potential PET-MAD, first guess at the structure, which DFT may not use (8 atoms): 14 s on 4 vCPUs (AMD EPYC).", "Our DFT code, r²SCAN single point, 5 runs (8 atoms): from 8 s (256 k-points, light settings) to 18 s (864 k-points) on 4 vCPUs (AMD EPYC), summing to 62 s.", "Our DFT code, r²SCAN relaxation (8 atoms, 320 k-points, 4 steps): 15 s on 4 vCPUs (AMD EPYC).", "Our DFT code, r²SCAN single point with band energies (8 atoms, 392 k-points, bands at 180 k-points): 9 s on 16 vCPUs (AMD EPYC).", "Our DFT code, r²SCAN single point with density of states (8 atoms, 196 k-points, 1,568-point k-mesh for the density of states): 19 s on 4 vCPUs (AMD EPYC).", "Our DFT code, r²SCAN+SOC single point with density of states (8 atoms, 196 k-points, 1,568-point k-mesh for the density of states): 16 s on 16 vCPUs (AMD EPYC).", "Together these used 14 vCPU-minutes."]}}